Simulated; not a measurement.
{"formula": "GaS", "space_group": "C2/m", "property": "one free layer's structure and bands, and the energy to peel it off the crystal", "method": {"name": "r²SCAN+rVV10, with HSE06 for the gap that is marked so", "program": "dft", "known_error": "In our tests its exfoliation energies lay within the wide scatter of measurements for three crystals and 35% under the one measurement for a fourth, the gaps of 11 monolayers were on average a fifth narrower than tunnelling spectra give on a substrate (which itself narrows them), and the ionisation energies of three dichalcogenides were within 0.15 eV of the usual values on a substrate, so that with the narrow gaps their affinities came out 0.4 to 0.6 eV too large, while wide-gap BN's ionisation energy was 1.5 eV too small. Those tests were all without HSE06."}, "notes": ["Here k is in the reciprocal vectors of the layer's cell.", "The layer's values leave out spin–orbit coupling.", "The shortest contact between the crystal's layers is S–S.", "The layer was relaxed with about 14 Å of vacuum between its images, keeping its symmetry, and wasn't tested for distortions or unstable vibrations. Its cell is converged to about 0.3% by its stress, with any steps made between relaxations in fixed cells.", "The space group and the ground state are the bulk crystal's, as are the sizes of the errors in the later notes, though their warnings about the method hold for the layer too.", "The remaining notes are on the crystal's structure and ground state.", "The gap in r²SCAN+rVV10 is typically 20 to 30% too narrow, by our tests."], "caution": "Some of these results are doubtful; see the notes after them.", "structure": {"free_layer": {"layer_group_in_its_standard_setting": "c2/m11", "cell": {"a": 3.575, "b": 10.852, "gamma": 99.48}, "columns": ["element", "x", "y", "height_Å"], "atoms": [["Ga", 0.689, 0.378, -1.355], ["Ga", 0.3167, 0.6334, -1.05], ["Ga", 0.0544, 0.1089, -0.323], ["Ga", 0.9456, 0.8911, 0.323], ["Ga", 0.6833, 0.3666, 1.05], ["Ga", 0.311, 0.622, 1.355], ["S", 0.2326, 0.4651, -2.522], ["S", 0.5814, 0.1628, -1.722], ["S", 0.8815, 0.7631, -1.615], ["S", 0.1185, 0.2369, 1.615], ["S", 0.4186, 0.8373, 1.722], ["S", 0.7674, 0.5349, 2.522]], "relaxed_in": "r²SCAN+rVV10"}, "bulk_crystal": {"cell": {"a": 16.001, "b": 3.58, "c": 9.395, "beta": 103.98}, "sites": [["Ga", "4i", 0.0686, 0, 0.0905], ["Ga", "4i", 0.2503, 0, 0.7007], ["Ga", "4i", 0.3631, 0, 0.5715], ["S", "4i", 0.0473, 0, 0.3321], ["S", "4i", 0.3448, 0, 0.3185], ["S", "4i", 0.3417, 0, 0.936]], "relaxed_in": "r²SCAN+rVV10", "starting_structure": "a calculated one from the Alexandria database"}}, "values": {"exfoliation_energy_meV_per_Å2": 15.0, "exfoliation_energy_meV_per_atom": 48, "layer_band_gap_eV": 2.86, "layer_gap_is_direct": null, "layer_least_direct_gap_eV": 2.94, "layer_least_direct_gap_at": "Γ", "layer_band_gap_hse06_eV": 3.34, "layer_ionisation_energy_eV": 6.22, "layer_electron_affinity_eV": 3.36, "layer_magnetic_order": "none", "layer_thickness_between_outermost_nuclei_Å": 5.04, "layer_strain_when_freed_percent": {"least": -0.6, "greatest": -0.1}, "layer_spacing_in_the_crystal_Å": 6.77, "shortest_contact_between_layers_Å": 3.58}, "ground_state": {"method": "r²SCAN+rVV10", "program": "dft", "energy_above_hull_meV_per_atom": 36, "magnetic_order": "none"}, "notes_on_the_results": {"notes": ["The layer's gap comes out indirect, with its valence top at k = (0, 0.5) and its conduction bottom at Γ, but by under 0.1 eV, too little for the method to settle.", "In HSE06, by the DFT code, at the same positions and without spin–orbit coupling, the layer's gap is 3.34 eV, direct or nearly so. The crystal's gap in HSE06 is 2.74 eV.", "The remaining notes are on the crystal's structure and ground state.", "The crystal lies 36 meV per atom above another structure of this formula, a measured one (COD 9008966) in space group P6_3/mmc."]}, "run_times": {"this_property": ["r²SCAN+rVV10 single point, 5 runs (12 atoms): from 13 s (84 k-points) to 26 s (21 k-points, cell with vacuum) on 4 vCPUs (AMD EPYC), summing to 90 s.", "r²SCAN+rVV10 single point, 7 runs (12 atoms, 84 k-points): 8 to 11 s each on 16 vCPUs (AMD EPYC), summing to 67 s.", "r²SCAN+rVV10 relaxation in a fixed cell, 4 runs (12 atoms, 21 k-points, cell with vacuum): from 8 s to 15 s (both of those: 5 steps) on 16 vCPUs (AMD EPYC), summing to 46 s.", "r²SCAN+rVV10 single point with band energies, 2 runs (12 atoms, 21 k-points, cell with vacuum): 11 s (bands at 23 k-points) and 18 s (bands at 47 k-points) on 16 vCPUs (AMD EPYC).", "HSE06 single point with band energies (12 atoms, 20 k-points, bands at 4 k-points): 41 s on 32 vCPUs (AMD EPYC).", "HSE06 single point with band energies (12 atoms, 60 k-points, bands at 3 k-points): 29 s on 16 vCPUs (AMD EPYC).", "Together these used 73 vCPU-minutes."]}}